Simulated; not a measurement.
{"material": "amorphous SiO₂/largely crystalline HfO₂ with an oxide layer of 75% B and 25% Ti", "family": "dipole layers between amorphous silica and largely crystalline hafnia", "design": {"dopant": "B", "codopant": "Ti", "share": 25}, "added_cations_1e14_per_cm2": {"B": 5.44, "Ti": 1.81}, "method": "Learned potentials made this structure. NEP89 quenched the two films, and PET-MAD relaxed them, and then, with every mass set to 25 u, melted the middle of the stack at 5000 K, held it at 3200 K for 4.5 ps, cooled it to 1400 K in 9 ps and then to 100 K, and relaxed it. r²SCAN at 500 eV (PAW, Γ point, dipole correction) then relaxed it for up to 12 steps, towards 0.12 eV/Å. Atoms tagged 0 stayed where the potentials put them, and those tagged 2 moved as one body. The undoped stacks' and crystalline oxides' values were calculated beforehand in the DFT code, with the same PAW files. A threshold shift is the vacuum step of a blank, which is the same stack with a layer of HfO₂, less this stack's.", "check_against_measurements": "This method missed its check: for six elements, differences between mean shifts were 0.32 V off, where 0.25 was allowed and predicting no change gives 0.44. That supports a large change's direction, and not its size. The other quantities are unchecked. No measured shift was compared for B. Measured with Ti alone, in other stacks: about +0.25 V for 1 nm of its oxide (Maeng et al., Applied Physics Letters 96, 082905, 2010).", "limits": "There is no silicon channel, gate metal or fixed charge, and the layer was put at the interface by hand. The potentials have no explicit long-range electrostatics. PET-MAD's energies favour large dipoles more than r²SCAN's do, so it probably exaggerates differences between layers. The slab's free faces can set its gap. The melt's height is fixed by an assumed volume for each oxide, which the added thickness mostly repeats.", "note": "This is one small glass. Its step scatters from glass to glass by 0.6 to 1.2 V, depending on the layer, so only the mean of many is a prediction. A state's shares are as the DFT code divides it among the atoms, and another division would give other shares.", "zero_of_the_shifts": "The blank only adds HfO₂ to HfO₂, which should shift nothing, yet its vacuum step lies 0.26 ± 0.05 V from that of the stack with no layer, for an unknown cause. So the zero of these shifts is unsure by about that much, and those from the blank were mostly more negative than the measured ones. This layer's mean shift is negative from the blank and positive from the stack with no layer, so the calculation doesn't show which way it moves a threshold.", "threshold_shift_of_all_cells_V": {"mean": -0.088, "standard_error": 0.072, "cells": 128, "mean_from_the_stack_with_no_layer": 0.177}, "r2SCAN": {"vacuum_step_hafnia_less_silica_eV": -3.72, "slab_gap_eV": 1.413, "highest_filled_state_shares": {"O": 0.94, "Si": 0.04, "Hf": 0.0, "B": 0.02, "Ti": 0.0}, "lowest_empty_state_shares": {"O": 0.2, "Si": 0.0, "Hf": 0.05, "B": 0.0, "Ti": 0.75}, "threshold_shift_V": 2.298, "largest_force_left_eV_per_angstrom": 0.073, "dopants": {"B": {"effective_coordination_number": 2.95, "oxygen_bond_angstrom": 1.367, "share_of_its_oxygens_on_Si": 0.24, "share_of_its_oxygens_on_Hf": 0.59}, "Ti": {"effective_coordination_number": 4.24, "oxygen_bond_angstrom": 1.857, "share_of_its_oxygens_on_Si": 0.22, "share_of_its_oxygens_on_Hf": 0.56}}, "Si_O_Si_bridges": 45, "oxygens_on_one_Si": 7, "O_O_bonds": 0}, "structure_from_the_learned_potentials": {"cell_angstrom": [10.5, 10.5, 29.0], "elements": "O O Si O O O O O O Si Si O Si Si Si O O O Si O O O Si O O O Si Si O O Si O O O Si O Si O O Si O O O O O Si O Si O Si Si O O Si Si Si O O O O O Si O O O O Si Si O O O O Hf Hf O Hf O O Hf O Hf O O Hf Hf O Hf O Hf O O O O O O Hf O O O O O Hf O Hf O O Hf Hf O O Hf O O O O O O O O O Hf O O O O Hf O O Hf Hf Hf O O Hf O Hf Hf O O O O O Hf O O O B O B O O B O Ti O O O Ti B O B O O O B", "tags": "100001000111110101000100000111101001000111011101100111001001000100101010111212121111222121222211111122111121212122212122121122121111222222221122111111111111111111111", "positions_angstrom": [[5.342, 4.63, 10.43], [2.27, 1.735, 8.671], [4.449, 5.534, 6.474], [8.019, 7.15, 5.481], [8.524, 3.012, 6.706], [10.201, 5.405, 10.667], [5.318, 6.712, 5.733], [0.569, 9.319, 8.921], [6.514, 10.289, 7.971], [2.933, 0.76, 9.855], [2.014, 8.399, 12.363], [5.67, 8.548, 9.851], [1.357, 2.017, 11.939], [3.52, 10.48, 14.386], [6.81, 8.898, 8.789], [8.33, 2.592, 13.549], [5.598, 1.404, 6.108], [8.319, 9.054, 9.417], [6.651, 0.181, 6.373], [6.735, 7.722, 7.679], [9.37, 0.597, 8.125], [4.373, 0.967, 13.408], [8.494, 4.187, 7.818], [1.124, 5.967, 8.597], [9.398, 8.479, 7.172], [2.342, 7.92, 7.45], [1.857, 1.486, 7.084], [9.76, 3.858, 10.429], [4.338, 1.065, 10.622], [4.373, 2.659, 18.325], [7.394, 3.134, 12.327], [7.057, 4.287, 8.519], [4.196, 5.066, 12.72], [2.818, 5.676, 6.38], [5.484, 4.293, 8.863], [2.648, 2.928, 12.28], [4.62, 2.615, 6.606], [8.17, 0.663, 5.936], [8.886, 5.684, 7.402], [5.148, 8.433, 11.388], [2.441, 9.688, 13.533], [5.776, 6.98, 11.879], [1.88, 10.378, 6.852], [3.567, 8.485, 11.653], [0.35, 2.849, 11.009], [1.155, 6.095, 10.274], [4.791, 5.529, 8.069], [2.707, 4.535, 12.422], [5.8, 9.791, 12.051], [1.972, 9.331, 8.085], [1.638, 6.504, 7.13], [8.341, 3.465, 11.073], [0.614, 1.732, 13.352], [5.529, 5.366, 11.885], [9.27, 1.555, 6.802], [6.573, 7.714, 6.059], [1.459, 7.527, 10.9], [0.367, 1.914, 6.524], [4.869, 4.063, 5.874], [6.345, 1.954, 11.981], [4.868, 2.918, 8.208], [9.285, 6.987, 6.52], [3.149, 9.836, 9.077], [6.703, 4.563, 12.675], [9.59, 3.572, 8.846], [6.321, 9.27, 5.587], [5.192, 0.818, 12.011], [9.541, 9.507, 8.428], [1.841, 0.741, 11.067], [3.066, 2.214, 6.286], [2.246, 5.094, 10.969], [0.346, 6.641, 6.128], [4.9, 4.373, 19.359], [8.348, 4.174, 19.432], [10.067, 5.517, 19.854], [3.037, 0.513, 21.982], [9.079, 4.348, 15.609], [8.286, 9.605, 21.503], [4.586, 9.265, 19.374], [6.535, 7.2, 23.516], [10.234, 1.576, 18.278], [0.44, 8.993, 12.422], [10.041, 2.949, 19.788], [8.214, 8.182, 15.485], [10.036, 5.761, 21.993], [3.032, 4.387, 23.467], [8.29, 3.096, 23.089], [1.203, 8.009, 17.723], [4.788, 8.348, 23.087], [6.557, 0.32, 19.787], [1.288, 6.877, 21.701], [4.785, 1.631, 21.696], [4.787, 6.879, 21.698], [3.034, 9.637, 23.45], [9.089, 8.248, 13.776], [8.297, 9.41, 19.351], [9.841, 2.045, 15.965], [1.187, 0.154, 17.843], [6.808, 1.421, 16.76], [8.297, 5.654, 18.075], [10.035, 7.199, 23.516], [3.036, 5.76, 21.993], [2.977, 0.184, 19.773], [1.194, 4.218, 19.426], [4.595, 9.421, 15.079], [10.032, 0.24, 19.851], [6.536, 5.763, 21.99], [2.941, 1.194, 17.608], [10.04, 1.946, 23.509], [4.736, 0.2, 17.94], [8.286, 8.351, 23.088], [1.933, 4.926, 13.815], [8.291, 4.355, 21.51], [1.29, 1.631, 21.691], [1.282, 9.602, 21.503], [6.634, 3.051, 19.337], [6.539, 9.643, 23.459], [8.443, 8.184, 17.621], [4.792, 9.604, 21.504], [10.041, 4.389, 23.467], [1.304, 9.289, 19.375], [3.036, 1.943, 23.516], [8.534, 0.352, 17.877], [1.175, 5.473, 17.88], [4.782, 4.353, 21.51], [4.786, 3.096, 23.091], [6.541, 5.55, 19.836], [6.537, 4.39, 23.461], [2.823, 6.753, 17.504], [6.628, 6.774, 17.839], [10.083, 6.824, 18.115], [3.04, 5.095, 19.797], [8.285, 6.88, 21.699], [10.038, 0.511, 21.983], [6.536, 1.949, 23.512], [1.287, 8.346, 23.087], [6.536, 0.514, 21.984], [3.039, 7.197, 23.519], [10.036, 9.641, 23.458], [8.288, 1.63, 21.696], [2.631, 6.363, 15.636], [1.566, 2.657, 18.176], [1.289, 3.095, 23.089], [1.287, 4.351, 21.508], [3.016, 8.05, 19.507], [6.424, 8.276, 19.217], [4.937, 8.719, 16.156], [9.982, 8.228, 19.631], [9.79, 9.185, 13.041], [4.826, 5.762, 17.848], [7.458, 6.191, 15.751], [8.734, 5.653, 15.823], [9.697, 6.646, 15.997], [9.514, 1.362, 14.069], [4.128, 8.378, 17.244], [6.217, 8.22, 16.275], [9.197, 10.45, 13.054], [5.997, 1.533, 18.4], [7.828, 0.51, 16.658], [3.008, 0.873, 15.692], [9.245, 3.232, 16.343], [8.904, 3.166, 17.674], [2.106, 7.214, 13.48], [8.187, 10.276, 15.591], [2.207, 6.186, 14.321]]}, "structure_after_r2SCAN": {"cell_angstrom": [10.5, 10.5, 29.0], "elements": "O O Si O O O O O O Si Si O Si Si Si O O O Si O O O Si O O O Si Si O O Si O O O Si O Si O O Si O O O O O Si O Si O Si Si O O Si Si Si O O O O O Si O O O O Si Si O O O O Hf Hf O Hf O O Hf O Hf O O Hf Hf O Hf O Hf O O O O O O Hf O O O O O Hf O Hf O O Hf Hf O O Hf O O O O O O O O O Hf O O O O Hf O O Hf Hf Hf O O Hf O Hf Hf O O O O O Hf O O O B O B O O B O Ti O O O Ti B O B O O O B", "tags": "100001000111110101000100000111101001000111011101100111001001000100101010111212121111222121222211111122111121212122212122121122121111222222221122111111111111111111111", "positions_angstrom": [[5.317, 4.576, 10.438], [2.27, 1.735, 8.671], [4.449, 5.534, 6.474], [8.019, 7.15, 5.481], [8.524, 3.012, 6.706], [10.194, 5.359, 10.688], [5.318, 6.712, 5.733], [0.569, 9.319, 8.921], [6.514, 10.289, 7.971], [2.891, 0.749, 9.833], [1.977, 8.331, 12.259], [5.687, 8.486, 9.849], [1.229, 1.894, 11.916], [3.42, 10.425, 14.163], [6.81, 8.898, 8.789], [8.228, 2.414, 13.422], [5.598, 1.404, 6.108], [8.319, 9.054, 9.424], [6.651, 0.181, 6.373], [6.735, 7.722, 7.679], [9.37, 0.597, 8.125], [4.402, 0.935, 13.363], [8.494, 4.187, 7.818], [1.124, 5.967, 8.597], [9.398, 8.479, 7.172], [2.342, 7.92, 7.45], [1.857, 1.486, 7.084], [9.697, 3.838, 10.43], [4.272, 1.042, 10.624], [4.235, 2.362, 17.99], [7.307, 3.072, 12.244], [7.057, 4.287, 8.519], [4.069, 4.972, 12.683], [2.818, 5.676, 6.38], [5.484, 4.293, 8.863], [2.498, 2.815, 12.327], [4.62, 2.615, 6.606], [8.17, 0.663, 5.936], [8.886, 5.684, 7.402], [5.126, 8.343, 11.357], [2.36, 9.752, 13.222], [5.725, 6.891, 11.911], [1.88, 10.378, 6.852], [3.553, 8.364, 11.586], [0.193, 2.774, 11.076], [1.148, 5.986, 10.233], [4.791, 5.529, 8.069], [2.601, 4.423, 12.295], [5.751, 9.713, 12.037], [1.972, 9.331, 8.085], [1.638, 6.504, 7.13], [8.24, 3.546, 11.042], [0.477, 1.444, 13.283], [5.442, 5.282, 11.9], [9.27, 1.555, 6.802], [6.573, 7.714, 6.059], [1.485, 7.376, 10.909], [0.367, 1.914, 6.524], [4.869, 4.063, 5.874], [6.318, 1.878, 11.829], [4.868, 2.918, 8.208], [9.285, 6.987, 6.52], [3.149, 9.836, 9.077], [6.569, 4.436, 12.729], [9.59, 3.572, 8.846], [6.321, 9.27, 5.587], [5.176, 0.748, 11.942], [9.541, 9.507, 8.428], [1.741, 0.691, 10.979], [3.066, 2.214, 6.286], [2.238, 4.901, 10.795], [0.346, 6.641, 6.128], [4.762, 4.075, 18.979], [8.147, 3.967, 19.036], [9.871, 5.269, 19.476], [2.859, 0.21, 21.598], [8.997, 4.143, 15.275], [8.108, 9.301, 21.12], [4.472, 8.992, 18.988], [6.357, 6.896, 23.133], [10.045, 1.342, 17.902], [0.366, 8.877, 12.31], [9.844, 2.701, 19.416], [8.095, 7.973, 15.042], [9.858, 5.457, 21.61], [2.854, 4.083, 23.083], [8.112, 2.792, 22.706], [1.091, 7.732, 17.39], [4.61, 8.044, 22.704], [6.348, 0.026, 19.409], [1.11, 6.573, 21.317], [4.607, 1.328, 21.313], [4.609, 6.575, 21.315], [2.856, 9.334, 23.066], [8.831, 8.068, 13.297], [8.138, 9.142, 18.94], [9.679, 1.806, 15.702], [1.004, -0.097, 17.492], [6.617, 1.135, 16.291], [8.092, 5.483, 17.705], [9.857, 6.895, 23.132], [2.859, 5.456, 21.61], [2.819, -0.083, 19.407], [0.987, 3.966, 19.045], [4.316, 9.245, 14.888], [9.842, -0.023, 19.472], [6.358, 5.46, 21.607], [2.766, 0.968, 17.335], [9.862, 1.643, 23.126], [4.572, -0.083, 17.552], [8.109, 8.047, 22.705], [1.681, 4.991, 13.516], [8.114, 4.052, 21.127], [1.113, 1.327, 21.308], [1.104, 9.299, 21.119], [6.482, 2.762, 18.922], [6.361, 9.339, 23.076], [8.321, 8.005, 17.199], [4.614, 9.3, 21.12], [9.863, 4.085, 23.084], [1.136, 9.026, 18.99], [2.858, 1.64, 23.133], [8.299, 0.148, 17.515], [0.968, 5.211, 17.512], [4.604, 4.049, 21.127], [4.608, 2.792, 22.708], [6.378, 5.232, 19.505], [6.359, 4.086, 23.078], [2.705, 6.418, 17.316], [6.428, 6.565, 17.331], [9.918, 6.596, 17.71], [2.871, 4.866, 19.355], [8.107, 6.576, 21.316], [9.86, 0.208, 21.6], [6.358, 1.646, 23.129], [1.109, 8.043, 22.704], [6.358, 0.21, 21.601], [2.861, 6.893, 23.136], [9.858, 9.337, 23.075], [8.11, 1.327, 21.313], [2.586, 6.057, 15.46], [1.388, 2.41, 17.854], [1.111, 2.792, 22.706], [1.109, 4.048, 21.125], [2.874, 7.797, 19.177], [6.304, 7.989, 18.819], [4.803, 8.484, 15.838], [9.812, 7.968, 19.247], [9.614, 9.029, 12.652], [4.728, 5.424, 17.473], [7.335, 5.97, 15.354], [8.618, 5.439, 15.418], [9.567, 6.45, 15.585], [9.309, 1.05, 13.79], [4.145, 7.995, 16.986], [6.113, 8.038, 15.804], [8.985, 10.28, 12.589], [5.863, 1.241, 17.978], [7.694, 0.3, 16.244], [2.84, 0.792, 15.438], [9.092, 3.016, 16.003], [8.692, 2.975, 17.319], [2.109, 7.322, 13.561], [8.175, 10.098, 15.189], [2.11, 6.136, 14.152]]}, "run_times": ["melt and quench of 2 cells with the learned potential PET-MAD, 64 runs (165 atoms): 2,406 to 5,073 s each on 4 vCPUs (AMD EPYC, Intel Xeon).", "r²SCAN relaxation, 128 runs (165 atoms): 118 to 1,093 s each on 16 vCPUs (AMD EPYC, Intel Xeon).", "HSE06 single point, 4 runs (165 atoms): 463 to 652 s each on 16 vCPUs (AMD EPYC, Intel Xeon)."]}